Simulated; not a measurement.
{"formula": "BaSiO3", "space_group": "R-3m", "property": "point defect", "of": {"defect": "interstitial Si"}, "method": {"name": "HSE06 supercell at one k-point, with the atoms held where r²SCAN left them after a search in PBEsol, and corrected for its size", "program": "VASP 6.6.1, with our DFT code for the band gap and the permittivities, and pydefect 0.10.1 for the correction"}, "notes": ["Charges from +4 to 0 were calculated, in a supercell of 90 atoms whose images lie 10.8 Å apart. There, at one mean-value k-point, away from Γ, VASP relaxed 19 defect structures with PBEsol, and then, with r²SCAN, the best at each charge that the defect held. A relaxation stops, often at its first step in the second functional, once it is predicted to gain under 4 meV more in the first or 8 meV in the second, and that gain is counted. One that runs out of steps may have up to 50 meV left. The size correction (after Kumagai and Oba) uses a static permittivity of 17 to 27 by axis.", "Only its likeliest places were calculated, so a lower one may have been missed. Only the nearest neighbours are listed, so longer bonds may be left out.", "The remaining notes are on the crystal's structure and ground state.", "A real form can lie above another if it is made at high pressure or temperature. DFT can also misrank two forms, as r²SCAN puts rutile above anatase, and hcp Co above bcc.", "The gap in r²SCAN is typically 20 to 30% too narrow, by our tests."], "caution": "Some of these results are doubtful; see the notes after them.", "values": {"host_band_gap_eV": 5.31, "stable_charges": [4, 2, 0], "further_charges_may_be_stable": true, "transition_levels": [{"charges": "+4/+2", "above_valence_band_eV": 1.52, "below_conduction_band_eV": 3.79}, {"charges": "+2/0", "above_valence_band_eV": 3.96, "below_conduction_band_eV": 1.35}]}, "structure": {"cell": {"a": 5.552, "c": 19.967}, "sites": [["Ba", "3a", 0, 0, 0], ["Ba", "6c", 0, 0, 0.2135], ["Si", "3b", 0, 0, 0.5], ["Si", "6c", 0, 0, 0.3806], ["O", "9e", 0.5, 0, 0], ["O", "18h", 0.1413, 0.8587, 0.5583]], "relaxed_in": "r²SCAN", "starting_structure": "a calculated one from the Materials Project"}, "ground_state": {"method": "r²SCAN", "program": "our DFT code", "energy_above_hull_meV_per_atom": 256, "magnetic_order": "none"}, "notes_on_the_results": {"notes": ["VASP then ran HSE06 on five of the defect's structures and on the perfect cell, with the atoms held. Those are the states that were stable in r²SCAN or might become so, and the hybrid hasn't tested any other charge. The valence-band top is the perfect cell's highest level, moved by r²SCAN's step from its k-point to the true top, and the gap of 5.3 eV is HSE06's by our DFT code.", "As the Fermi level rises through the gap, the defect's charge goes from +4 to +2, then 0. (+4/+2) lies 1.52 eV above the valence-band top and 3.79 eV below the conduction-band bottom. It takes more than one electron at once (negative U), and there the charge +3 lies 0.25 eV higher. (+2/0) lies 3.96 eV above the valence-band top and 1.35 eV below the conduction-band bottom. It takes more than one electron at once, but there the charge +1 lies 0.03 eV higher, so near that a negative U isn't shown. No negative state was found to be stable in the gap.", "Counting from the valence-band top, the study from r²SCAN's energies, in the same gap, has (+4/+2) at 1.66 eV; (+2/+1) at 3.96 eV; (+1/0) at 4.14 eV.", "At a charge of +2, it has 3 O at 1.56 to 1.64 Å, and one Si atom has moved 0.9 Å away from it. At a charge of 0, it has 3 O at 1.88 to 1.91 Å and 1 Si at 2.10 Å, and one Si atom has moved 1.0 Å away from it. At a charge of +4, it has 3 O at 1.54 Å.", "No run was made at a negative charge, since the search stops where PBEsol shows no level of the defect's own for more electrons, so such a state isn't ruled out.", "HSE06 often makes so wide a gap too narrow, by a few tenths of an eV or, in the widest, by over 2 eV, so levels may lie further from one edge or both than is given, and one just inside the true gap may be missed.", "The remaining notes are on the crystal's structure and ground state.", "The crystal lies 256 meV per atom above another structure of this formula, one from the Materials Project in space group C2/c."], "on_the_method": {"known_error": "This sort of defect wasn't checked systematically, but donors' levels deeper than 0.1 eV were 0.3 eV from measured ones on average, and anion vacancies' 0.5 eV."}}, "run_times": {"this_property": ["Our DFT code, r²SCAN single point (15 atoms, 4×4×4 k-mesh): 9 s on 4 vCPUs (AMD EPYC).", "Our DFT code, HSE06 single point with band energies (15 atoms, 36 k-points, bands at 1 k-point): 25 s on 16 vCPUs (AMD EPYC).", "Our DFT code, r²SCAN single point with band energies (15 atoms, 128 k-points, bands at 4 k-points): 8 s on 4 vCPUs (AMD EPYC).", "Our DFT code, r²SCAN DFPT Γ-point phonons, permittivity and Born charges with their ground state (15 atoms, 4×4×4 k-mesh, further k-points of its own for the field's response): 27 s on 16 vCPUs (AMD EPYC).", "pydefect, finite-size charge corrections, 22 runs: 2 to 4 s each on 4 vCPUs, summing to 62 s.", "Its runs, timed or not, include those on the perfect crystal, and the semilocal search for the defect's structures."]}}